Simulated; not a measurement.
{"formula": "La3ScIr8", "space_group": "R3m", "property": "optical response and colour of a metal", "method": {"name": "r²SCAN", "program": "dft", "known_error": "In our tests on 21 metals, its reflectance near 633 nm missed the measured one by 4 percentage points in the median, but by 19 to 28 in copper, TiN and AuAl₂, and in an earlier test by 38 in VN."}, "notes": ["The spectrum is that of independent particles, without local fields or spin–orbit coupling. The free electrons' damping isn't calculated, but taken as 0.1 eV. The transitions between bands are smeared by 0.1 eV, and their lifetimes, which would smooth peaks and dips, are left out.", "A reflectance is a flat surface's at normal incidence, and the colour is that of its mirror reflection in daylight. They and ε are means over polarisations. The film is free-standing and has that mean ε, and the sunlight is AM1.5G. The sphere is far smaller than the wavelength, and a value for a range is a mean over photon energy.", "r²SCAN misplaces the f levels of La, so the transitions from or to them are unreliable.", "The lowest plasmon is taken as the first energy at which ε₁ rises through zero with an ε₂ under 2, or under 5 if that zero is sharp. The strongest peak of energy loss can lie far higher. Over 8 eV ε₁ often grazes zero, so the plasmon can be many eV wide, and another zero could have counted. Its energy hasn't been tested against measurement."], "caution": "The crystal's structure or ground state is in some doubt; see the notes after the results.", "structure": {"cell": {"a": 5.393, "c": 26.421}, "sites": [["La", "3a", 0, 0, 0], ["La", "3a", 0, 0, 0.1258], ["La", "3a", 0, 0, 0.5024], ["Sc", "3a", 0, 0, 0.6274], ["Ir", "3a", 0, 0, 0.3129], ["Ir", "3a", 0, 0, 0.8132], ["Ir", "9b", 0.1659, 0.8341, 0.8989], ["Ir", "9b", 0.1679, 0.8321, 0.3944]], "relaxed_in": "r²SCAN", "starting_structure": "a calculated one from the Alexandria database"}, "values": {"unscreened_plasma_energy_of_free_electrons_eV": 2.3, "least_unscreened_plasma_energy_over_polarisations_eV": 2.24, "polarisation_of_plasmon_and_onset": "none, as they are those of the mean ε", "lowest_plasmon_eV": 12.61, "interband_onset_eV": null, "reflectance_percent": {"450 nm": 64, "550 nm": 64, "633 nm": 70, "650 nm": 70}, "permittivity_at_633_nm": {"ε1": -14, "ε2": 34}, "interband_ε2": {"0.5 eV": 96, "0.75 eV": 71, "1 eV": 61, "1.25 eV": 53, "1.5 eV": 53, "2 eV": 32, "3 eV": 13, "5 eV": 9.2}, "plasmonic_quality_−ε1/ε2_at_633_nm": 0.41, "colour_CIELAB": {"L*": 84, "a*": 3, "b*": 2, "C*": 4}, "sunlight_absorbed_by_an_opaque_piece_percent": 34, "daylight_through_a_10_nm_film_percent": 16, "width_of_hyperbolic_range_eV": 0.0, "absorption_of_a_small_sphere_in_water_um2_per_um3": {"400 to 700 nm": 12, "700 to 1350 nm": 2.7}, "mean_interband_ε2_from_800_to_2500_nm": 64}, "ground_state": {"method": "r²SCAN", "program": "dft", "energy_above_hull_meV_per_atom": 47, "magnetic_order": "none"}, "notes_on_the_results": {"notes": ["The free electrons' plasma energy is 2.30 eV (2.3 across c and 2.2 along c). The mean ε₁ first rises through zero at 0.13 eV, but with an ε₂ of 292 that is too damped to count as a plasmon. The lowest zero that is sharp, or has little loss, is the plasmon at 12.61 eV.", "The mean ε₂ of the transitions between bands is already over 1 at 0.3 eV, the lowest energy that is looked at, so no onset is given. A clear window, in which it stays under 1 just above the plasmon, is looked for only where the plasmon lies under 5 eV.", "The absorption of a small sphere of it in water has no strong, clear peak between 0.5 and 5 eV, but rises to 58 μm² per μm³ by 5 eV. The sphere's plasmon needs ε₁ near −3.5 and a small ε₂.", "The remaining notes are on the crystal's structure and ground state.", "Spin–orbit coupling takes the ground state's density of states at the Fermi level from 0.40 to 0.62 per eV per atom. So large a change may come from a sharp peak, and is then unreliable."]}, "run_times": {"this_property": ["r²SCAN single point with independent-particle optics (12 atoms, 256 k-points, 237 bands, k·p interpolation between the k-points): 4.2 min on 4 vCPUs (AMD EPYC)."]}}